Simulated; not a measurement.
{"formula": "Sr3Fe2O7", "space_group": "I4/mmm", "property": "band gap", "method": {"name": "HSE06, without phonons or spin–orbit coupling", "program": "dft"}, "notes": ["HSE06 exaggerates a metal's splitting of the spins, and can make a half-metal of one that really has no such gap, or no moments.", "The calculation keeps the crystal's symmetry, so it could miss a gap that needs orbitals or charges to order, or atoms to pair.", "The remaining notes are on the crystal's structure and ground state.", "r²SCAN+U can choose the wrong magnetic order, or give one to a crystal that really has none."], "caution": "Some of these results are doubtful; see the notes after them.", "structure": {"cell": {"a": 3.847, "c": 20.171}, "sites": [["Sr", "2a", 0, 0, 0], ["Sr", "4e", 0, 0, 0.1833], ["Fe", "4e", 0, 0, 0.4031], ["O", "2b", 0, 0, 0.5], ["O", "4e", 0, 0, 0.307], ["O", "8g", 0, 0.5, 0.0955]], "relaxed_in": "r²SCAN+U (U = 2.5 eV on Fe)", "starting_structure": "a calculated one from the Materials Project"}, "values": {"band_gap_eV": 0.0, "gap_of_one_spin_eV": 2.1, "sizes_of_the_largest_moments_within_atomic_spheres_μB": {"Fe": 3.51}}, "measured": ["Measured: ordered moment 3.58 μB (for Fe, give or take 0.11, the in-plane moment of an elliptical helix, smaller along c, at 10 K, by neutron diffraction, on a single crystal)."], "ground_state": {"method": "r²SCAN+U", "program": "dft", "energy_above_hull_meV_per_atom": 0, "band_gap_eV": 0.0, "magnetic_order": "ferromagnetic", "kind_of_order_is_decided_in_this_method": false}, "notes_on_the_results": {"notes": ["It is a half-metal in HSE06: the minority spin has a gap of 2.10 eV, with the Fermi level about 1.0 eV above the gap's lower edge.", "In r²SCAN+U it is a half-metal too.", "The remaining notes are on the crystal's structure and ground state.", "The magnetic order is undecided, since the lowest states are too close to rank with confidence.", "The Fe ions lie on a symmetry axis and, by a rough count from the net moment, may have their d level partly filled, and no run started from a Jahn–Teller distortion that alternates from ion to ion. So r²SCAN+U could have missed a gap that needs such a distortion, or an order of the orbitals or charges.", "The crystal comes out as a metal with its U, which suits insulators: a U favours moments, and an order of charges or orbitals that would open a gap can be missed."], "on_the_method": {"known_error": "In our tests HSE06 and r²SCAN disagreed on which magnets are half-metals, as on Co₂MnSi and Co₂FeSi, and we have no test of one spin's gap against measurement."}}, "run_times": {"this_property": ["HSE06 single point with band energies, 2 runs (12 atoms, 147 k-points, bands at 4 k-points, spin-polarised): 2.9 min each on 16 vCPUs (Intel Xeon).", "PBEsol+U single point, 6 runs (12 atoms, 25 k-points, spin-polarised): 5 to 10 s each on 4 vCPUs (Intel Xeon), summing to 43 s.", "PBEsol+U search for the lowest filling of the orbitals (12 atoms, 25 k-points, spin-polarised, light settings): 40 s on 4 vCPUs (Intel Xeon).", "Together these used 98 vCPU-minutes."]}}